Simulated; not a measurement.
{"formula": "ZrNi15Zn4", "space_group": "P4/mmm", "property": "electric field gradients and quadrupole couplings", "method": {"name": "r²SCAN", "program": "our DFT code", "known_error": "In our tests on 74 crystals, none a known magnet or with a U, 83 quadrupole couplings lay typically 10% from the measured ones, but small ones can be far off, and in four salts with nearly degenerate d orbitals Fe's Mössbauer splittings were mostly 1.6 to 3 times too large."}, "notes": ["The gradients are for atoms at rest. Vzz is the tensor's principal value of largest size. A coupling is the size of eQVzz/h, for the isotope's tabulated quadrupole moment Q (Stone, IAEA, INDC(NDS)-0833, 2021). A site's number counts its element's sites in the structure's order.", "The gradients are those of the magnetic state, whose order, uneven filling of the orbitals or slight distortion can give a site a gradient or an asymmetry that the structure's symmetry forbids. Where it makes a site's atoms differ, the largest is given. An NQR line leaves out the hyperfine field of that order, which would split it.", "The remaining notes are on the crystal's structure and ground state.", "r²SCAN can give a metal moments that are too large, or that the real one lacks, and can choose the wrong order."], "caution": "Some of these results are doubtful; see the notes after them.", "structure": {"cell": {"a": 3.598, "c": 17.586}, "sites": [["Zr", "1a", 0, 0, 0], ["Ni", "1c", 0.5, 0.5, 0], ["Ni", "2e", 0, 0.5, 0.5], ["Ni", "2h", 0.5, 0.5, 0.2063], ["Ni", "2h", 0.5, 0.5, 0.4025], ["Ni", "4i", 0, 0.5, 0.1091], ["Ni", "4i", 0, 0.5, 0.3044], ["Zn", "2g", 0, 0, 0.2073], ["Zn", "2g", 0, 0, 0.4022]], "relaxed_in": "r²SCAN", "starting_structure": "a calculated one from the Alexandria database"}, "values": {"sites": {"Zr": {"Vzz_1e21_V_per_m2": 0.01}, "Ni1": {"Vzz_1e21_V_per_m2": -5.69, "asymmetry": 0.0, "isotope": "61Ni", "quadrupole_coupling_size_MHz": 22.3, "highest_NQR_line_MHz": 11.1}, "Ni2": {"Vzz_1e21_V_per_m2": 0.66, "asymmetry": 0.74, "isotope": "61Ni", "quadrupole_coupling_size_MHz": 2.57, "highest_NQR_line_MHz": 1.4}, "Ni3": {"Vzz_1e21_V_per_m2": 0.88, "asymmetry": 0.0, "isotope": "61Ni", "quadrupole_coupling_size_MHz": 3.44, "highest_NQR_line_MHz": 1.72}, "Ni4": {"Vzz_1e21_V_per_m2": -0.31, "asymmetry": 0.0, "isotope": "61Ni", "quadrupole_coupling_size_MHz": 1.21, "highest_NQR_line_MHz": 0.604}, "Ni5": {"Vzz_1e21_V_per_m2": -0.98, "asymmetry": 0.41, "isotope": "61Ni", "quadrupole_coupling_size_MHz": 3.83, "highest_NQR_line_MHz": 1.97}, "Ni6": {"Vzz_1e21_V_per_m2": -0.68, "asymmetry": 0.48, "isotope": "61Ni", "quadrupole_coupling_size_MHz": 2.67, "highest_NQR_line_MHz": 1.39}, "Zn1": {"Vzz_1e21_V_per_m2": 0.02}, "Zn2": {"Vzz_1e21_V_per_m2": 0.23, "asymmetry": 0.0, "Vzz_axis": "along c", "isotope": "67Zn", "quadrupole_coupling_size_MHz": 0.679, "highest_NQR_line_MHz": 0.204}}}, "ground_state": {"method": "r²SCAN", "program": "our DFT code", "energy_above_hull_meV_per_atom": 32, "magnetic_order": "ferromagnetic", "kind_of_order_is_decided_in_this_method": false}, "notes_on_the_results": {"notes": ["At Zn1, a coarser mesh of k-points changes the gradient by 116%.", "At Zn2, a coarser mesh of k-points changes the gradient by 5%.", "The gradient at Ni1, Ni2, Ni3, Ni4, Ni5 and Ni6 is less sure than the known error says. In our repeats of gradients over 0.3 × 10²¹ V/m² that passed our other checks, our DFT code's and VASP's sizes differed by over a quarter at 17 of 48 sites of Ni and 12 of 44 of Ir, against 4% of all others.", "At Zr, Ni1, Ni2, Ni3, Ni4, Ni5 and Ni6, a coarser mesh of k-points may change the gradient by up to a quarter, or by 0.04 × 10²¹ V/m² where it is small.", "At Zr the asymmetry comes out as 0.00, and 91Zr's coupling and highest NQR line as 0.052 and 0.016 MHz. Only Vzz is given as a value, and it shows only that the gradient is near zero, since in a metal so small a one may be mostly the k-mesh's noise.", "At Zn1 the asymmetry comes out as 0.00, with Vzz along c, and 67Zn's coupling and highest NQR line as 0.048 and 0.014 MHz. Only Vzz is given as a value, and it shows only that the gradient is near zero, since in a metal so small a one may be mostly the k-mesh's noise.", "The remaining notes are on the crystal's structure and ground state.", "The magnetic order is undecided, since the lowest states are too close to rank with confidence."]}, "run_times": {"this_property": ["Our DFT code, r²SCAN single point with electric field gradients, 2 runs (20 atoms, spin-polarised): 2.1 min (900 k-points) and 2.1 min (392 k-points) on 16 vCPUs (Intel Xeon)."]}}